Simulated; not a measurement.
{"what": "Modifying a surface, as before an etch: added F, on bare Ag(111)", "coverage": "6 F atoms in the cell, which is 6.9 per nm², or 1/2 for each (1×1) cell of the unreconstructed face", "series": "The coverage changes, through 1, 3, 4, 6, 9, 12, 18 and 24 in the cell.", "method": "Plane-wave PAW DFT in our DFT code, with a smooth cutoff centred on 570 eV, a shifted 4×4 mesh, a dipole correction, and Gaussian smearing of 0.2 eV, extrapolated to zero. Slabs and gases were relaxed in r²SCAN+rVV10. RPBE and rev-vdW-DF2 are single points on the r²SCAN+rVV10 structures and lattice, and of those only rev-vdW-DF2 has dispersion. The cell keeps the untreated lattice, so a modified layer can be strained. Energies have no zero-point, thermal or spin–orbit terms, and none is a barrier. Each slab's energy had a search for lower electronic states, spin-polarised ones included. Each gas is the lowest of a few shapes, in each functional's own lowest spin, which needn't be the measured ground state.", "starting_surface": "Ag₆₀, over 86.3 Å². The slab was cut from the bulk crystal, with 5 atomic layers. The lowest 2 are held at the bulk's places.", "search": "Basin hopping with short anneals, on the learned potentials PET-MAD-XS and PET-MAD-S (1.6), which have no spin, tried 12,333 structures, with the added atoms on the surface, in its bonds and beneath it. The lowest structures on like materials, at a lower coverage (repeated at other sites) and with other added elements were also tried here, first on a learned potential. The surface's own atoms could move, but none was added or lost. A structure didn't count if a molecule had come off, if two like added atoms had bonded, if one lay among the held atoms, or if it stood over 6 Å above the starting top. DFT calculated 17 of them and relaxed 16, with PET-MAD-S choosing the optimiser's steps. DFT ranked them without spin, apart from the few that had a search for lower states. The lowest in this cell needn't be the real surface's form, nor one that it can reach.", "known_errors": "This kind's check against measurements passed for structures, and missed for energies and levels. In r²SCAN+rVV10, 25 bond lengths of adatoms on metals, Si and Ge were off by a mean 1.3% (0.03 Å), and the commonest site was right in all 30 layers, though for I on Ni(100) the lowest structure was a rebuilt one, and not the measured overlayer. It overbound H, O, Cl and I on metals by a mean 12% of the bond to the free atom (0.41 eV in 14 cases, against a mark of 8%), and by 28% in the four with a halogen. On those 14, rev-vdW-DF2 erred by 12% and RPBE by 5%. They take the lowest calculated coverage, which can be below the measured one. In r²SCAN+rVV10, eight changes of a work function, ionisation energy or electron affinity were off by a mean 38% (0.51 eV, against a mark of 25%), and 11 of 12 measured signs were right. The largest error was 87% (2.6 eV), for O on diamond, where the search found a rebuilt layer that the real surface needn't have. Against nine measured enthalpies of reactions among main-group gases, the bare electronic energies were off by a mean 2% (0.16 eV) in r²SCAN+rVV10, 8% in RPBE, 5% in rev-vdW-DF2 and 2% in HSE06. Against four of tungsten's fluorides, which also lack spin–orbit coupling, r²SCAN+rVV10 overbound by a mean 7% (0.9 eV). Removal energies haven't been checked against measurements, and aren't etch rates. They can jump by several eV between coverages, with how well the hole heals. Of about 1,600 whose remaining atoms another calculation also reached, a fifth were over 10% lower with the rest in its lowest known form. RPBE's removal energies can be far below the others'. In one test each on Si, TiN and HfO₂, relaxing the slabs in RPBE at its own volume raised them by 1, 5 and 19% (up to 0.65 eV), which closed under a fifth of that difference. A second search, twice as hard and from another seed, ended over 0.05 eV a cell above or below the first in 3 of 78 plain overlayers, and in 33 of 76 rebuilt layers. Those 33 differed by a median 3% of the mean reaction energy (0.04 eV), and four by over 10%. On the same structures and one k-point, VASP differed from our DFT code by a mean 0.7% in both 173 reaction energies (0.01 eV) and 100 removal energies (0.03 eV). ", "lowest_structure_in_r²SCAN+rVV10": "The added atoms lie on the surface, and break none of its back bonds.", "reaction_energies_eV (negative is downhill)": [{"reaction": "1/2 F₂(g) → F(surface)", "mean_from_the_starting_surface": {"r²SCAN+rVV10": -2.75, "RPBE": -2.06, "rev-vdW-DF2": -2.39}, "methods_on_its_sign": "they agree", "mean_from_4_to_6_in_the_cell": {"r²SCAN+rVV10": -2.49, "RPBE": -1.77, "rev-vdW-DF2": -2.14}}, {"reaction": "F(g) → F(surface)", "mean_from_the_starting_surface": {"r²SCAN+rVV10": -3.61, "RPBE": -3.04, "rev-vdW-DF2": -3.57}, "methods_on_its_sign": "they agree"}, {"reaction": "HF(g) → F(surface) + 1/2 H₂(g)", "mean_from_the_starting_surface": {"r²SCAN+rVV10": 0.06, "RPBE": 0.64, "rev-vdW-DF2": 0.32}, "methods_on_its_sign": "they agree"}], "taking_off_an_atom": {"about": "The energy to take one atom of the surface into the gas, alone or with ligands from within 5 Å. PET-MAD-S ranked up to 12 unlike atoms that have enough within that reach, mostly with only their own and the nearest others, and DFT relaxed what the easiest of those left behind. That had no further search, so each value is an upper bound on its reaction's energy in this cell. A lone atom was taken from a modified site. Bonds and moves are net changes, since a like atom can drop into the hole. Only these products were tried.", "from_this_surface": [{"leaves_as": "Ag(g)", "its_unpaired_electrons_in_r²SCAN+rVV10": 1, "energy_eV": {"r²SCAN+rVV10": 3.44, "RPBE": 1.93, "rev-vdW-DF2": 2.95}, "methods_on_the_sign": "they agree", "bonds_cut": {"Ag–Ag": 9, "Ag–F": 2}, "net_bonds_gained_by_the_rest": {"Ag–F": 3}, "atoms_tried": 10, "largest_move_of_the_rest_Å": 2.01}], "from_the_starting_surface": [{"leaves_as": "Ag(g)", "its_unpaired_electrons_in_r²SCAN+rVV10": 1, "energy_eV": {"r²SCAN+rVV10": 3.88, "RPBE": 2.57, "rev-vdW-DF2": 3.41}, "methods_on_the_sign": "they agree", "bonds_cut": {"Ag–Ag": 9}, "atoms_tried": 1, "largest_move_of_the_rest_Å": 0.06}]}, "the_modified_layer": {"about": "All in r²SCAN+rVV10, as means over each group. For the surface's own atoms, two numbers are the values before and after the modification. Bonds are judged by distance. A back bond joins two of the starting surface's atoms, other than H and terminal groups, and counts as broken once it's 25% longer or another atom has gone into it. ICOHP (more negative for a stronger covalent bond, and not a bond energy) and the bond order ICOBI come from our DFT code's own, still provisional projection, and compare only between bonds of the same elements. Bader's charges are left out where their basins are in doubt. Löwdin's depend on the projection, and show only trends.", "added_atoms": [{"atoms": "4 F, bonded to 3 Ag, in an fcc hollow", "height_over_those_Å": 1.45, "Bader_charge_e": -0.68, "Löwdin_charge_e": -0.66, "F–Ag": {"length_Å": 2.255, "range_Å": [2.18, 2.37], "ICOHP_eV": -0.9, "ICOBI": 0.12}}, {"atoms": "2 F, bonded to 3 Ag, in an hcp hollow", "height_over_those_Å": 1.48, "Bader_charge_e": -0.68, "Löwdin_charge_e": -0.66, "F–Ag": {"length_Å": 2.26, "range_Å": [2.2, 2.32], "ICOHP_eV": -0.89, "ICOBI": 0.12}}], "lowest_and_highest_added_atom_over_the_starting_top_Å": [1.4, 1.49], "mean_distance_to_the_nearest_like_added_atom_Å": {"F": 3.09}, "the_surface's_atoms": [{"atoms": "6 Ag, bonded to 1 F of the added atoms", "rise_Å": -0.05, "Bader_charge_e": [-0.02, 0.26], "change_of_Löwdin_charge_e": 0.27, "back_bonds_an_atom": {"before": 9.0, "kept": 9.0}, "kept_back_bonds": {"to": "Ag", "length_Å": [2.881, 2.859], "ICOHP_eV": [-0.62, -0.6], "ICOBI": [0.099, 0.095]}}, {"atoms": "6 Ag, bonded to 2 F of the added atoms", "rise_Å": 0.0, "Bader_charge_e": [-0.02, 0.36], "change_of_Löwdin_charge_e": 0.37, "back_bonds_an_atom": {"before": 9.0, "kept": 9.0}, "kept_back_bonds": {"to": "Ag", "length_Å": [2.881, 2.89], "ICOHP_eV": [-0.62, -0.54], "ICOBI": [0.099, 0.086]}}], "broken_back_bonds_in_the_cell": 0}, "levels_eV": {"work_function_before_and_after": {"r²SCAN+rVV10": [4.5, 7.02], "RPBE": [4.26, 6.69], "rev-vdW-DF2": [4.74, 7.12]}, "its_change": {"r²SCAN+rVV10": 2.52, "RPBE": 2.43, "rev-vdW-DF2": 2.38}}, "other_structures": {"others_that_r²SCAN+rVV10_relaxed_to_within_0.01_to_0.2_eV_a_cell": 9, "some_with_other_sites_or_bonds (which needn't be the next lowest)": [{"r²SCAN+rVV10_energy_above_this_one_eV_a_cell": 0.06, "added_atoms": "6 F bonded to 3 Ag. Broken bonds of the surface's own: 24. New ones: 24."}, {"r²SCAN+rVV10_energy_above_this_one_eV_a_cell": 0.26, "added_atoms": "6 F bonded to 3 Ag, in an fcc hollow. Broken bonds of the surface's own: 0."}]}, "structure": {"about": "Relaxed in r²SCAN+rVV10, in Cartesian Å, and without its 36 deepest atoms.", "cell": [[9.985, 0.0, 0.0], [-4.993, 8.648, 0.0], [0.0, 0.0, 29.0]], "added": ["F 5.80 7.04 12.89", "F -1.52 8.56 12.88", "F 0.17 3.05 12.83", "F 4.86 3.05 12.82", "F 2.37 7.00 12.82", "F 7.50 1.44 12.79"], "others": ["Ag 1.65 0.02 11.47", "Ag -0.76 1.40 11.40", "Ag 1.57 8.61 11.39", "Ag -0.82 7.12 11.38", "Ag 6.68 5.72 11.37", "Ag 6.66 2.95 11.37", "Ag 4.13 7.24 11.36", "Ag -0.89 4.34 11.36", "Ag 4.17 1.43 11.36", "Ag 1.77 2.85 11.33", "Ag 4.11 4.44 11.32", "Ag 1.58 5.65 11.30", "Ag 3.31 0.00 9.08", "Ag 5.81 7.21 9.08", "Ag 0.82 1.40 9.07", "Ag 3.31 8.64 9.06", "Ag -1.67 5.74 9.06", "Ag 5.82 1.42 9.05", "Ag 8.30 2.85 9.05", "Ag 5.84 4.32 9.04", "Ag 0.81 7.21 9.04", "Ag 3.33 2.87 9.03", "Ag 3.32 5.77 9.02", "Ag 0.83 4.30 9.01"]}, "second_code": {"method": "r²SCAN+rVV10 single points on the same structures, in our DFT code and in VASP (600 eV), in eV. Both use one k-point, so they compare the codes and aren't converged values.", "1/2 F₂(g) → F(surface)": {"our DFT code": -3.0, "VASP": -3.01}}, "run_times": ["r²SCAN+rVV10 relaxation of the starting surface in our DFT code, with other functionals' single points (60 atoms): 1,035 s on 16 vCPUs (AMD EPYC).", "r²SCAN+rVV10 relaxations of a gas in our DFT code, with other functionals' single points, 5 runs (1 to 2 atoms): 29 to 1,851 s each on 8 vCPUs (AMD EPYC).", "relaxations with the treatment undone, on the learned potential PET-MAD-S (1.6): 17 s on 32 vCPUs (AMD EPYC 9755).", "r²SCAN+rVV10 relaxations of the surfaces that products leave behind, in our DFT code, with other functionals' single points, 2 runs (59 to 65 atoms): 580 to 1,283 s each on 32 vCPUs (AMD EPYC, Intel Xeon).", "basin hopping on the learned potentials PET-MAD-XS and PET-MAD-S (1.6), 2 runs (66 atoms): 787 to 805 s each on 16 vCPUs (Intel Xeon).", "r²SCAN+rVV10 relaxations of a coverage's candidates in our DFT code, with other functionals' single points, 2 runs (66 atoms): 1,428 to 2,084 s each on 32 vCPUs (AMD EPYC, AMD EPYC 9755).", "relaxations with a learned potential, and not DFT, 3 runs (66 atoms): 1 to 3 s each on one shared H100.", "single point with r²SCAN+rVV10 in our DFT code, 2 runs (60 to 66 atoms): 105 to 131 s each on 16 vCPUs (AMD EPYC)."]}